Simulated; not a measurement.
{"series": "Guests put into the same voids of amorphous Ru₅₀Ti₅₀, in which only the guest changes", "guest": "Ge", "host": "amorphous Ru₅₀Ti₅₀", "what": "One extra Ge atom, put in turn into each cell's roomiest void and the roomiest that lies 4.5 Å or more from that, and the lowest way that was found out of the place in which it comes to rest. That can be the site of a host atom, which it has pushed away. These are single hops, often uphill or with neighbours moving too, and not a path across the film.", "method": "Plane-wave PAW DFT in our DFT code, in neutral cells at the host's own lattice, with a Gaussian smearing of 0.1 eV and no vibrational terms. r²SCAN relaxed the atoms to about 0.025 eV/Å, and ran climbing-image elastic bands to 0.06, at the one k-point (¼, ¼, ¼) and without the program's default test that a top has only one unstable direction. Its energies are single points with a search for lower electronic states, on a shifted 2×2×2 mesh, with a smooth cutoff centred on 510 eV, and are extrapolated to no smearing. PBEsol and RPBE have the same structures, scaled to the host's volume in that functional, with no relaxation or search of their own, so a very low barrier can come out negative. They start from r²SCAN's state, or for a foreign guest from V to Ni afresh, with a moment on it.", "search": "The learned potential PET-MAD-S 1.6 let the guest fall, up to six times, to any lower state that it found within 2 Å or behind a barrier under 0.3 eV. It then pulled it in up to 16 directions until it rested in a well 2 Å or more away, and relaxed up to six of those paths. r²SCAN ran up to four of the lowest. From r²SCAN's start, another learned potential then made bands to up to 32 points around the guest, and r²SCAN ran up to three of the lowest. Where r²SCAN met a lower start, both searches proposed again from there, for up to six rounds in all. r²SCAN's lowest band from the last start that moves the guest 1.8 Å or more is given, with any that ends in a well preferred.", "definitions": "The solution energy is the cell's with the guest, less the host's and that of an atom of the guest's element. Where the host relaxed to a lower state once the guest was taken out, that state is the reference (host_settled_by_eV). The barrier is the path's top over its start, and the top over the element is the sum of those two. Any settling of the glass along the path counts in its top and end. An element's reference is its crystal, relaxed in each functional: diamond-type Ge. A rate is (kT/h) exp(−barrier/kT), with that prefactor assumed, for a guest that is already at the start. It ignores the hop back, and so is no rate of diffusion. Neighbours lie within 0.45 Å of the sum of the two covalent radii. Charges and volumes are Bader's, and are null where the program warned of unstable basins at or beside the guest, and for Be, whose charges proved erratic. Moments are Hirshfeld's, and in a host that is otherwise no magnet a small one on the cell alone may be an artefact. atoms_near lists those within 3.6 Å of the guest, by their x, y and z from it in Å. band is at the one k-point, and gives each image's distance of the guest from its start in Å, and its energy in eV. Of the other bands, an unfinished one was usually stopped as too high, so its top is no saddle, and one to no well ends under 0.05 eV below its top. band's_warnings are the program's own codes. estimated_change_at_a_relaxed_volume_eV comes from the pressures and the bulk modulus, and isn't included in any value.", "lab_check": "This missed its check. In 16 scored cases in glasses of metals alone, the main method's mean barrier was on average 48% from the measured activation energy of diffusion (Hahn et al., 1987; Dörner and Mehrer, 1991; Sharma et al., 1994; Faupel et al., 2003; Rigoni et al., 2024), and too low in all, where our mark was 20%. So these single hops' barriers and rates shouldn't be taken for those of long-range diffusion. Changes between guests in one glass were off by a mean of 0.18 eV, or 65% of their measured size, and 8 of the 8 over 0.3 eV had the right sign. Ag's mean barrier in CuZr was 32% over a doubtful measurement that we had set aside beforehand. No solution energy was checked.", "known_errors": "Sites differ, so in nitrides and carbides a case's mean solution energy has a standard error of about 0.24 eV (34% of its typical size), and its mean barrier one of 0.23 eV (18%). In other hosts those are 0.16 eV (26%) and 0.18 eV (16%). A missed path leaves a barrier too high, and a missed site leaves a solution energy too high and usually its barrier too low. A settling of the glass that no run exposed counts as binding, and leaves a solution energy too low. The later rounds of the search lowered the first round's top by over 0.1 eV in 161 of 791 voids. In 5% of hops the motion across the top is chiefly the host's, so the barrier of the guest's own step may differ. In 15 cases, a search twice as hard from another seed moved 90 solution energies by a mean of 0.24 eV (31% of their mean size): 22 down and 14 up by over 0.1 eV, and at worst by 2.0. It moved 88 barriers by a mean of 0.29 eV (22% of their mean size): 22 down and 24 up by over 0.1 eV, and at worst by 2.5. It moved those 15 cases' mean barriers by a mean of 0.16 eV (12% of their mean size). Going from the one k-point to the mesh moved 1309 barriers of voids and vacancies by a mean of 0.05 eV (5% of their mean size), and a 3×3×3 mesh then moved 16 voids' barriers by a mean of 0.02 eV (1% of their mean size). VASP's r²SCAN, on the same structures, differed from 23 barriers by a mean of 0.005 eV (0.5% of their mean size). The test of a top's order left 13 voids' barriers unchanged, 12 of them in metallic glasses. Three more, in trial cells of nitrides, gave no comparison, as the repeat found a lower start. No larger cell was tried.", "the_host": {"cells": "3 periodic cells with no surface, chosen from four or five for a low energy and no strong Bragg peak, though so small a cell can be partly ordered or demixed. Learned potentials quenched them from the melt (NEP89, under 1 GPa, at about 100 K/ps; PET-MAD-S 1.6 at about 100 and 2000 K/ps). The learned PET-MAD-S 1.6 annealed each briefly and kept whichever of 510 or more local disturbances, swaps of unlike atoms among them, lowered it, and r²SCAN relaxed it to about zero stress. Such a glass can still settle further, and a deposited film can be more porous, less pure or crystalline.", "atoms_in_a_cell": {"Ru": 50, "Ti": 50}, "in_r²SCAN_without_spin": {"density_g_cm3": 8.17, "one_cell's_rough_bulk_modulus_GPa": 200, "states_at_the_Fermi_level_per_eV_and_atom": 0.7, "mean_Bader_charges_e": {"Ru": -1.29, "Ti": 1.29}}}, "over_the_voids": {"solution_energy_eV": {"count": 5, "mean": {"r²SCAN": -0.53, "PBEsol": -0.77, "RPBE": -0.5}, "r²SCAN's_range": [-1.72, 0.64], "r²SCAN's_standard_error": 0.38, "methods'_agreement_beyond_0.05_eV": {"on_each_member's_sign": {"agree": 5, "disagree": 0}, "on_each_pair's_order": {"agree": 10, "disagree": 0}}}, "barrier_eV": {"count": 5, "mean": {"r²SCAN": 1.02, "PBEsol": 1.11, "RPBE": 0.98}, "r²SCAN's_range": [0.63, 1.72], "r²SCAN's_standard_error": 0.2, "methods'_agreement_beyond_0.05_eV": {"on_each_member's_sign": {"agree": 5, "disagree": 0}, "on_each_pair's_order": {"agree": 8, "disagree": 0, "too_close_to_tell": 2}}}, "top_over_the_element_eV": {"count": 5, "mean": {"r²SCAN": 0.5, "PBEsol": 0.34, "RPBE": 0.48}, "r²SCAN's_range": [-0.19, 1.3], "r²SCAN's_standard_error": 0.27, "methods'_agreement_beyond_0.05_eV": {"on_each_member's_sign": {"agree": 4, "disagree": 0, "too_close_to_tell": 1}, "on_each_pair's_order": {"agree": 9, "disagree": 0, "too_close_to_tell": 1}}}}, "voids": [{"cell": 1, "solution_energy_eV": {"r²SCAN": -0.39, "PBEsol": -0.74, "RPBE": -0.44}, "barrier_eV": {"r²SCAN": 1.04, "PBEsol": 1.25, "RPBE": 1.09}, "top_over_the_element_eV": {"r²SCAN": 0.65, "PBEsol": 0.51, "RPBE": 0.66}, "end_over_start_eV": {"r²SCAN": 0.41, "PBEsol": 0.6, "RPBE": 0.46}, "log10_of_the_hop's_rate_per_s": {"100 °C": {"r²SCAN": -1.2, "PBEsol": -4.0, "RPBE": -1.9, "spread": 2.8}, "400 °C": {"r²SCAN": 5.3, "PBEsol": 3.8, "RPBE": 5.0, "spread": 1.5}}, "in_r²SCAN": {"start's_distance_from_the_void_Å": 0.2, "at_the_start": {"neighbours": {"Ru": {"count": 6, "shortest_Å": 2.47, "mean_Å": 2.63}, "Ti": {"count": 5, "shortest_Å": 2.57, "mean_Å": 2.71}}, "charge_e": -0.42, "volume_Å³": 14.9, "moment_μB": 0.0, "atoms_near": "Ru 2.35 -0.74 -0.18; Ru -1.82 -0.83 -1.53; Ru -1.25 0.91 2.00; Ti 1.32 0.64 2.10; Ru 0.12 -2.50 -0.63; Ti -1.28 1.90 -1.19; Ti 0.89 -0.62 -2.41; Ti -1.87 -1.48 1.23; Ru 0.69 2.65 0.65; Ru 1.30 1.77 -1.82; Ti 1.01 -2.25 1.86; Ti -3.38 0.72 0.15; Ti 3.21 1.60 0.08"}, "host_atoms_displaced_over_1_Å_at_the_start": {"Ru": 1}, "rise_in_the_cell's_pressure_on_insertion_GPa": 1.53, "estimated_change_at_a_relaxed_volume_eV": {"solution_energy": -0.05, "barrier": -0.05}, "at_the_top": {"neighbours": {"Ru": {"count": 4, "shortest_Å": 2.36, "mean_Å": 2.71}, "Ti": {"count": 5, "shortest_Å": 2.45, "mean_Å": 2.59}}, "charge_e": -0.81, "volume_Å³": 17.2, "moment_μB": 0.0, "cell's_moment_μB": 0.6, "atoms_near": "Ru -0.67 -0.03 -2.26; Ru 1.46 -1.93 0.25; Ti -0.47 -1.35 1.99; Ti -2.01 1.32 0.91; Ti 0.12 2.50 -0.73; Ti 2.04 0.15 -1.64; Ti 1.74 1.38 1.53; Ru -2.78 -0.93 -0.46; Ru -0.23 1.08 2.88; Ru -1.16 -2.97 -0.62; Ti 0.52 -2.13 -2.54; Ru 3.56 -0.11 0.47"}, "moving_most_across_the_top": "the guest", "at_the_end": {"neighbours": {"Ru": {"count": 5, "shortest_Å": 2.47, "mean_Å": 2.61}, "Ti": {"count": 6, "shortest_Å": 2.64, "mean_Å": 2.82}}, "charge_e": -0.65, "volume_Å³": 17.3, "moment_μB": 0.0}, "jump_Å": 2.69, "neighbours_left_behind": 6, "other_atoms_that_moved_over_1_Å": ["Ru 2.4", "Ru 1.1", "Ti 1.0"], "band": [[0.0, 0.0], [0.3, 0.37], [0.3, 0.46], [1.5], [2.3, 0.94], [2.5, 0.73], [2.7, 0.51]], "other_bands'_tops_eV": ["1.23", "1.23", "1.75 (unfinished)", "1.78 (unfinished)", "1.94 (unfinished)", "2.02 (unfinished)"], "moved_with_spin": false, "rise_in_the_cell's_pressure_from_start_to_top_GPa": 0.62}}, {"cell": 1, "took_the_site_of_a_host_atom": "Ti", "solution_energy_eV": {"r²SCAN": 0.64, "PBEsol": 0.5, "RPBE": 0.59}, "barrier_eV": {"r²SCAN": 0.67, "PBEsol": 0.74, "RPBE": 0.64}, "top_over_the_element_eV": {"r²SCAN": 1.3, "PBEsol": 1.25, "RPBE": 1.23}, "end_over_start_eV": {"r²SCAN": 0.38, "PBEsol": 0.36, "RPBE": 0.36}, "log10_of_the_hop's_rate_per_s": {"100 °C": {"r²SCAN": 3.9, "PBEsol": 2.8, "RPBE": 4.2, "spread": 1.4}, "400 °C": {"r²SCAN": 8.2, "PBEsol": 7.6, "RPBE": 8.4, "spread": 0.8}}, "in_r²SCAN": {"start's_distance_from_the_void_Å": 1.3, "at_the_start": {"neighbours": {"Ru": {"count": 4, "shortest_Å": 2.35, "mean_Å": 2.57}, "Ti": {"count": 6, "shortest_Å": 2.5, "mean_Å": 2.78}}, "charge_e": -0.68, "volume_Å³": 17.3, "moment_μB": 0.0, "atoms_near": "Ru 0.69 2.16 -0.62; Ti 0.51 -2.44 0.24; Ru -1.29 -1.44 -1.63; Ru 2.16 0.63 1.20; Ti -0.76 1.84 1.71; Ti -2.48 -0.51 0.71; Ru 0.01 -0.65 2.77; Ti 0.07 0.38 -2.87; Ti 2.69 0.26 -1.21; Ti -2.30 1.39 -1.45"}, "host_atoms_displaced_over_1_Å_at_the_start": {"Ru": 1, "Ti": 1}, "rise_in_the_cell's_pressure_on_insertion_GPa": 2.45, "estimated_change_at_a_relaxed_volume_eV": {"solution_energy": -0.14, "barrier": -0.03}, "at_the_top": {"neighbours": {"Ru": {"count": 4, "shortest_Å": 2.3, "mean_Å": 2.65}, "Ti": {"count": 5, "shortest_Å": 2.47, "mean_Å": 2.55}}, "charge_e": -0.89, "volume_Å³": 17.0, "moment_μB": 0.0, "atoms_near": "Ru 1.64 1.61 0.09; Ti -2.10 0.53 -1.18; Ru -0.69 -2.17 -1.03; Ti -1.81 -1.20 1.33; Ti 0.62 -0.43 -2.45; Ti 1.17 -2.06 0.99; Ti 0.10 0.85 2.43; Ru -0.83 2.73 0.22; Ru 0.08 1.96 -2.22; Ti 3.28 -0.36 -0.59; Ru -2.44 1.14 2.02; Ru 2.88 -0.10 1.88"}, "moving_most_across_the_top": "the guest", "at_the_end": {"neighbours": {"Ru": {"count": 6, "shortest_Å": 2.33, "mean_Å": 2.6}, "Ti": {"count": 4, "shortest_Å": 2.45, "mean_Å": 2.76}}, "charge_e": -0.34, "volume_Å³": 15.2, "moment_μB": 0.0}, "jump_Å": 2.84, "neighbours_left_behind": 6, "other_atoms_that_moved_over_1_Å": ["Ti 1.8", "Ti 1.7", "Ru 1.3"], "band": [[0.0, 0.0], [0.3, 0.03], [0.7, 0.36], [1.2, 0.64], [1.3, 0.58], [1.4, 0.39], [1.5, 0.44], [1.6, 0.5], [1.9, 0.36], [2.4, 0.34], [2.8, 0.29]], "other_bands'_tops_eV": ["0.78 (unfinished)", "0.78 (unfinished)", "0.89 (unfinished)", "1.06 (unfinished)", "1.13 (unfinished)"], "moved_with_spin": false, "rise_in_the_cell's_pressure_from_start_to_top_GPa": 0.26}}, {"cell": 2, "solution_energy_eV": {"r²SCAN": -1.72, "PBEsol": -2.06, "RPBE": -1.68}, "barrier_eV": {"r²SCAN": 1.72, "PBEsol": 1.85, "RPBE": 1.65}, "top_over_the_element_eV": {"r²SCAN": 0.0, "PBEsol": -0.21, "RPBE": -0.03}, "end_over_start_eV": {"r²SCAN": -1.1, "PBEsol": -0.8, "RPBE": -0.8}, "log10_of_the_hop's_rate_per_s": {"100 °C": {"r²SCAN": -10.4, "PBEsol": -12.1, "RPBE": -9.4, "spread": 2.7}, "400 °C": {"r²SCAN": 0.2, "PBEsol": -0.7, "RPBE": 0.8, "spread": 1.5}}, "in_r²SCAN": {"start's_distance_from_the_void_Å": 1.2, "at_the_start": {"neighbours": {"Ru": {"count": 6, "shortest_Å": 2.45, "mean_Å": 2.66}, "Ti": {"count": 5, "shortest_Å": 2.59, "mean_Å": 2.86}}, "charge_e": -0.6, "volume_Å³": 17.6, "moment_μB": 0.0, "atoms_near": "Ru -1.75 1.48 0.86; Ru 1.58 -0.01 -2.00; Ti 0.54 -2.36 -0.92; Ru -0.32 2.02 -1.64; Ti -1.11 -0.71 2.27; Ru 2.33 1.27 0.06; Ru -0.96 -0.87 -2.52; Ru 0.93 1.12 2.45; Ti -2.62 -1.35 -0.05; Ti 0.43 2.89 0.73; Ti 1.60 -1.75 2.09; Ti -2.69 1.11 -1.95"}, "host_atoms_displaced_over_1_Å_at_the_start": {"Ru": 1}, "rise_in_the_cell's_pressure_on_insertion_GPa": 1.41, "estimated_change_at_a_relaxed_volume_eV": {"solution_energy": -0.05, "barrier": -0.06}, "at_the_top": {"neighbours": {"Ru": {"count": 4, "shortest_Å": 2.37, "mean_Å": 2.41}, "Ti": {"count": 4, "shortest_Å": 2.59, "mean_Å": 2.74}}, "charge_e": -0.42, "volume_Å³": 16.2, "moment_μB": 0.0, "cell's_moment_μB": 0.6}, "moving_most_across_the_top": "the guest", "at_the_end": {"neighbours": {"Ru": {"count": 5, "shortest_Å": 2.46, "mean_Å": 2.51}, "Ti": {"count": 5, "shortest_Å": 2.6, "mean_Å": 2.69}}, "charge_e": -0.59, "volume_Å³": 15.5, "moment_μB": 0.0}, "jump_Å": 2.95, "neighbours_left_behind": 6, "other_atoms_that_moved_over_1_Å": ["Ru 2.2", "Ru 2.0", "Ti 1.7", "Ti 1.4", "Ti 1.4", "Ru 1.2", "Ti 1.1", "Ti 1.1", "Ru 1.1", "Ti 1.1", "Ru 1.1", "Ti 1.0", "Ru 1.0"], "band": [[0.0, 0.0], [0.7, 0.5], [1.3, 0.5], [1.4, 0.78], [2.0, 1.5], [2.4, 1.69], [2.8, 1.53], [3.0, 0.93], [2.9, -0.17], [2.9, -0.51], [3.0, -0.92]], "other_bands'_tops_eV": ["1.82", "2.19 (unfinished)", "2.60 (unfinished)", "2.79 (unfinished)", "2.79 (unfinished)"], "moved_with_spin": false, "rise_in_the_cell's_pressure_from_start_to_top_GPa": 0.74}}, {"cell": 2, "no_barrier": "The cell has largely crystallised around this guest, so this place gives no value."}, {"cell": 3, "solution_energy_eV": {"r²SCAN": -0.82, "PBEsol": -0.95, "RPBE": -0.68}, "barrier_eV": {"r²SCAN": 0.63, "PBEsol": 0.63, "RPBE": 0.55}, "top_over_the_element_eV": {"r²SCAN": -0.19, "PBEsol": -0.32, "RPBE": -0.13}, "end_over_start_eV": {"r²SCAN": 0.51, "PBEsol": 0.5, "RPBE": 0.42}, "log10_of_the_hop's_rate_per_s": {"100 °C": {"r²SCAN": 4.4, "PBEsol": 4.4, "RPBE": 5.4, "spread": 1.0}, "400 °C": {"r²SCAN": 8.5, "PBEsol": 8.4, "RPBE": 9.0, "spread": 0.6}}, "host_settled_by_eV": {"r²SCAN": 0.29}, "in_r²SCAN": {"start's_distance_from_the_void_Å": 0.4, "at_the_start": {"neighbours": {"Ru": {"count": 5, "shortest_Å": 2.44, "mean_Å": 2.6}, "Ti": {"count": 5, "shortest_Å": 2.49, "mean_Å": 2.56}}, "charge_e": -0.77, "volume_Å³": 15.7, "moment_μB": 0.0, "atoms_near": "Ru -1.08 -2.13 -0.48; Ti -0.83 2.31 0.45; Ti 2.21 1.24 0.10; Ti 0.54 -0.39 -2.46; Ru 2.05 -1.45 -0.48; Ti 0.33 -1.66 1.97; Ru -1.89 0.59 -1.73; Ti -2.35 -0.49 1.08; Ru 0.42 0.96 2.43; Ru 0.67 1.98 -1.81"}, "host_atoms_displaced_over_1_Å_at_the_start": {"Ti": 1}, "rise_in_the_cell's_pressure_on_insertion_GPa": 1.62, "estimated_change_at_a_relaxed_volume_eV": {"solution_energy": -0.05, "barrier": -0.02}, "at_the_top": {"neighbours": {"Ru": {"count": 3, "shortest_Å": 2.39, "mean_Å": 2.67}, "Ti": {"count": 7, "shortest_Å": 2.51, "mean_Å": 2.8}}, "charge_e": -0.97, "volume_Å³": 19.3, "moment_μB": 0.0}, "moving_most_across_the_top": "the guest", "at_the_end": {"neighbours": {"Ru": {"count": 3, "shortest_Å": 2.46, "mean_Å": 2.57}, "Ti": {"count": 7, "shortest_Å": 2.55, "mean_Å": 2.78}}, "charge_e": -0.99, "volume_Å³": 19.2, "moment_μB": 0.0}, "jump_Å": 2.12, "neighbours_left_behind": 5, "other_atoms_that_moved_over_1_Å": ["Ru 1.1"], "band": [[0.0, 0.0], [0.1, 0.35], [0.4, 0.38], [0.8, 0.4], [1.2, 0.51], [1.6, 0.61], [2.1, 0.56]], "other_bands'_tops_eV": ["1.14", "1.14", "2.01", "0.67 (to no well)"], "moved_with_spin": false, "rise_in_the_cell's_pressure_from_start_to_top_GPa": 0.23}}, {"cell": 3, "took_the_site_of_a_host_atom": "Ti", "solution_energy_eV": {"r²SCAN": -0.34, "PBEsol": -0.58, "RPBE": -0.3}, "end_over_start_eV": {"r²SCAN": 0.69, "PBEsol": 0.79, "RPBE": 0.68}, "log10_of_the_hop's_rate_per_s": {"100 °C": {"r²SCAN": -1.4, "PBEsol": -1.4, "RPBE": -0.2, "spread": 1.2}, "400 °C": {"r²SCAN": 5.2, "PBEsol": 5.2, "RPBE": 5.9, "spread": 0.7}}, "host_settled_by_eV": {"r²SCAN": 0.29}, "in_r²SCAN": {"start's_distance_from_the_void_Å": 1.3, "at_the_start": {"neighbours": {"Ru": {"count": 5, "shortest_Å": 2.56, "mean_Å": 2.64}, "Ti": {"count": 6, "shortest_Å": 2.59, "mean_Å": 2.75}}, "charge_e": -0.58, "volume_Å³": 16.5, "moment_μB": 0.0}, "host_atoms_displaced_over_1_Å_at_the_start": {"Ru": 1, "Ti": 1}, "rise_in_the_cell's_pressure_on_insertion_GPa": 1.53, "estimated_change_at_a_relaxed_volume_eV": {"solution_energy": -0.04, "barrier": -0.02}, "at_the_top": {"neighbours": {"Ru": {"count": 3, "shortest_Å": 2.44, "mean_Å": 2.62}, "Ti": {"count": 6, "shortest_Å": 2.45, "mean_Å": 2.64}}, "charge_e": -0.94, "volume_Å³": 18.1, "moment_μB": 0.0, "atoms_near": "Ru 2.25 -0.94 -0.17; Ti -2.26 0.01 0.93; Ti 0.66 -0.28 -2.43; Ru -1.00 -2.21 0.96; Ti 2.00 1.72 -0.04; Ti -0.81 2.33 -0.97; Ti 1.09 -0.36 2.42; Ru -2.05 0.05 -1.93; Ti -1.19 -2.26 -1.32; Ru -1.68 2.44 1.21; Ru -1.03 0.48 3.19; Ti 1.60 -3.12 -0.72"}, "moving_most_across_the_top": "the guest", "at_the_end": {"neighbours": {"Ru": {"count": 3, "shortest_Å": 2.41, "mean_Å": 2.54}, "Ti": {"count": 7, "shortest_Å": 2.55, "mean_Å": 2.72}}, "charge_e": -0.96, "volume_Å³": 18.8, "moment_μB": 0.0}, "jump_Å": 2.65, "neighbours_left_behind": 6, "other_atoms_that_moved_over_1_Å": ["Ru 1.8", "Ti 1.3"], "band": [[0.0, 0.0], [0.5, 0.34], [0.8, 0.62], [1.1, 0.74], [1.6, 0.81], [1.9, 1.08], [2.3, 1.05], [2.4, 0.94], [2.6, 1.06], [2.7, 0.94], [2.6, 0.66]], "other_bands'_tops_eV": ["1.09", "1.09", "1.09", "1.09", "0.94 (to no well)"], "moved_with_spin": false, "rise_in_the_cell's_pressure_from_start_to_top_GPa": 0.32}}], "run_times": ["a search for paths on the learned potential PET-MAD-S 1.6 (101 atoms): 2,922 s on 16 vCPUs (Intel Xeon).", "r²SCAN relaxations and elastic bands in our DFT code, for a guest in a void, 18 runs (101 atoms): 59 to 151 s each on one H100.", "searches for saddles and their ends with a learned potential, and not DFT, 11 runs (101 atoms): 121 to 243 s each on one shared H100.", "a search for paths on the learned potential PET-MAD-S 1.6 (101 atoms): 1,658 s on 4 vCPUs (AMD EPYC).", "searches for lower electronic states, and single points in r²SCAN, PBEsol and RPBE, in our DFT code, 10 runs (100 to 101 atoms): 42 to 204 s each on one H100.", "r²SCAN relaxation of an element's crystal in our DFT code (2 atoms): 7 s on 8 vCPUs (AMD EPYC).", "PBEsol relaxation of an element's crystal in our DFT code (2 atoms): 6 s on 8 vCPUs (AMD EPYC).", "RPBE relaxation of an element's crystal in our DFT code (2 atoms): 7 s on 8 vCPUs (AMD EPYC).", "searches for lower electronic states, and single points in r²SCAN, PBEsol and RPBE, in our DFT code, 2 runs (100 atoms): 41 to 43 s each on one H200."]}